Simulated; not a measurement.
{"formula": "Ti6ZnGa", "space_group": "Pm-3", "property": "relaxed structure and formation energy", "method": {"name": "r²SCAN", "program": "dft", "known_error": "On alloys and other crystals with few anions or none in our tests, it missed measured formation enthalpies by 0.05 eV per atom and volumes by 1.5% on average. Its competing phases and elements may have used any of our builds. Put on one zero, their energies agreed within 0.13 meV per atom in nine of ten, but about one magnetic run in fifty ended in another state."}, "notes": ["A learned potential took the relaxation's first steps, and DFT finished it. No distortion of lower symmetry was looked for, except any that an order of spins or orbitals brings, so the crystal may be unstable against one.", "The hull is built from a list of measured and predicted phases of these elements, in the same method. Most of those were relaxed by a learned potential and then loosely by DFT, which in a few left the potential's cell as it was.", "In our tests the cohesive energies of 22 transition metals missed by 0.4 eV per atom on average, and a compound carries its elements' errors in proportion.", "The states at the Fermi level are averaged over about 0.1 eV.", "The formation energy is relative to ω-Ti (lower in r²SCAN than its usual form), hcp Zn and α-Ga.", "Our list of phases has no other structure of this formula, so none was compared."], "caution": "Some of these results are doubtful; see the notes after them.", "structure": {"cell": {"a": 5.043}, "sites": [["Ti", "6f", 0.2488, 0, 0.5], ["Zn", "1a", 0, 0, 0], ["Ga", "1b", 0.5, 0.5, 0.5]], "relaxed_in": "r²SCAN", "before_relaxation": {"source": "a calculated one from the Open Quantum Materials Database", "space_group": "Pm-3", "cell": {"a": 5.037}, "sites": [["Ti", "6f", 0.2493, 0, 0.5], ["Zn", "1a", 0, 0, 0], ["Ga", "1b", 0.5, 0.5, 0.5]]}}, "values": {"formation_energy_eV_per_atom": -0.234, "energy_above_hull_meV_per_atom": 6, "cohesive_energy_eV_per_atom": 4.29, "band_gap_eV": 0.0, "states_at_fermi_level_per_eV_per_atom": 0.51, "unenhanced_sommerfeld_coefficient_mJ_per_K2_per_mol_of_atoms": 1.21, "density_g_per_cm3": 5.47, "volume_Å3_per_atom": 16.03, "magnetic_order": "antiferromagnetic", "kind_of_order_is_decided_in_this_method": false, "net_moment_μB_per_formula_unit": 0.0, "dimensions_of_bonding": 3, "is_polar": false, "nearest_neighbours_Å": {"Ti–Ti": 2.51, "Ti–Ga": 2.82, "Ti–Zn": 2.82}, "neighbours": {"Ti": "10 Ti (1 at 2.51, 1 at 2.53 and 8 at 3.09 Å), 2 Zn at 2.82 Å and 2 Ga at 2.82 Å", "Zn": "12 Ti at 2.82 Å [icosahedron]", "Ga": "12 Ti at 2.82 Å [icosahedron]"}, "lowest_mixture_of_other_formulas": [{"formula": "Ti3Ga", "space_group": "P6_3/mmc", "share_of_atoms": 0.5, "formation_energy_eV_per_atom": -0.346, "structure_is_from": "the Materials Project"}, {"formula": "Ti2Zn", "space_group": "I4/mmm", "share_of_atoms": 0.375, "formation_energy_eV_per_atom": -0.18, "structure_is_from": "the Materials Project"}, {"formula": "Ti", "share_of_atoms": 0.125}], "energy_above_that_mixture_meV_per_atom": 6}, "notes_on_the_results": {"notes": ["The relaxed crystal is itself among the listed phases, one from OQMD.", "The magnetic order is undecided, since the lowest states are too close to rank with confidence. Only some starts reach its moments, and DFT often gives such a metal moments that the real one lacks, so this one's may not be real."]}, "run_times": {"relaxation_and_ground_state": ["The learned potential PET-MAD, first guess at the structure, which DFT may not use (8 atoms): 14 s on 4 vCPUs (Intel Xeon).", "r²SCAN single point, 17 runs: from 4 s (8 atoms, 256 k-points, light settings) to 54 s (8 atoms, 250 k-points, spin-polarised, light settings) on 4 vCPUs, summing to 4.7 min.", "r²SCAN single point (16 atoms, 432 k-points, spin-polarised): 38 s on 16 vCPUs (AMD EPYC).", "r²SCAN relaxation, 2 runs (8 atoms, 432 k-points): 7 s (4 steps) and 7 s (2 steps) on 4 vCPUs (AMD EPYC).", "r²SCAN single point with band energies (16 atoms, 432 k-points, bands at 154 k-points, spin-polarised): 3.1 min on 4 vCPUs (Intel Xeon 6975P-C).", "Together these used 43 vCPU-minutes."]}}